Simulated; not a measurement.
{"fragment": "H", "formula": "H", "covered_by": "F*, 16 in the cell, or 10.1 a nm²", "face": "MnP-type RhSi(011)", "about": "Part of a network of reactions for the thermal atomic layer deposition of RhSi on itself. The slab was cut from the crystal at rev-vdW-DF2's lattice (a = 5.570, b = 3.107, c = 6.393 Å), and is 7.0 Å thick, with its lowest 50% of atoms held and Si outermost. In rev-vdW-DF2 it had the lowest surface energy of 38 endings of 9 low-index faces that aren't polar, each in its smallest cell, at chemical potentials midway between those of the film's equilibria with its two neighbouring solids. In rev-vdW-DF2's tests of this slab with Cl, CO and an adatom, a finer k-mesh than the energies' moved an energy of adsorption by up to 0.02 eV (1.2%), and more held layers by 0.05 eV (3.8%), where the percentages are of those energies' mean size. The film is taken to be this form of the crystal, though it may grow in another, or be amorphous.", "method": "Plane-wave PAW DFT in our DFT code. rev-vdW-DF2 made the structures and vibrations, from starts that learned potentials proposed, and r²SCAN+rVV10, optB88-vdW and RPBE are single points on those structures. optB88-vdW is close kin to rev-vdW-DF2, so their agreement shows little. RPBE has no dispersion, so it binds large fragments too weakly, to the slab and to each other. A star marks what is adsorbed. Energies are electronic, with no zero-point energy unless they say so. PET-MAD ran with D3 dispersion. The slab is Rh48Si48, with its lowest 48 atoms held, in a cell of 1.58 nm² by 22.5 Å, with a dipole correction. Its k-mesh is 2×2 shifted for structures and 2×2 shifted for energies, which are extrapolated from a Gaussian smearing of 0.2 eV. Each energy had a search for lower electronic states. rev-vdW-DF2's also tested for a magnet, and the other methods have spin only where it found one. In a bond or a structure the slab's atoms are marked (s) and the layer's (l), and z is from the slab's highest atom under the layer alone. Atoms count as bonded within 1.22 times the sum of their covalent radii plus 0.1 Å, and hollows of different stacking aren't told apart. Wavenumbers are with the slab held still, so by the reduced mass the stretch of a bond to one of its atoms is too low, by up to about half where that atom is much the lighter. The layer is held still too, so the stretch of a heavy atom's bond to one of its light atoms can be several times too low. The layer's copies are spectators, and whatever the equation names is added to them. Every structure has that same count, which stay whole on the slab but are arranged anew, and its energy is taken against the layer alone, as its own search arranged it, which needn't be the lowest way. What is added can squeeze the spectators into the rest of a small cell, which can cost more than on a wide face at this coverage. Only a metal atom that is added, bare or in a complex, may bond to spectators, and not if one of its ligands is their like. Any other bond to one counts as another species, and so as another step. Whether such a layer would form, or last at a process's temperature, isn't tested here.", "the_layer_alone_in_rev-vdW-DF2": {"copies_by_their_bonds": {"F to 1 Si": 13, "F to 1 Rh and 1 Si": 3}, "it_rebuilds_the_face": "It moves atoms of the slab by up to about 1.8 Å."}, "known_errors": ["Against 9 binding energies of H, O and small molecules on Ru, Rh and Ir, derived from measurements, the mean absolute error was 0.33 eV (29% of the mean size) in rev-vdW-DF2, 0.49 (43%) in r²SCAN+rVV10, 0.33 (29%) in optB88-vdW and 0.29 (25%) in RPBE. In rev-vdW-DF2, all of them were too strong. RPBE's error is mostly that of NH₃ and two alkanes, which it binds too weakly or not at all. In rev-vdW-DF2, 7 differences between them of over 0.2 eV (0.61 on average) were 25% off, and 100% had the right sign. So rev-vdW-DF2 missed our pass mark (0.2 eV and 25%, with differences under 50% off and 85% right in sign). Trends between faces are barely tested. No measured case had a halogen, a precursor or a large ligand, or was on Mo or a compound.", "That check is of clean faces. Among spectators only two values were checked, water's binding among O on Ru and CO's barrier to burning among O on Rh (with 0.44 of a layer, against the measured 0.5), and the mean absolute error was 0.18 eV (20% of the mean size) in rev-vdW-DF2, 0.33 (37%) in r²SCAN+rVV10, 0.18 (21%) in optB88-vdW and 0.27 (30%) in RPBE. These are too few for a pass.", "A lower arrangement may exist. A fragment that is no step's reactant has seldom had such a start.", "Of 161 random states and tops on covered faces, a search twice as long from another seed found one lower by over 0.1 eV for 29 (18%), by 1.12 eV at most, and only a higher one for 25. It found one for 1 of the 2 that had none.", "In 14 random cases with no spin in the narrower cells, VASP's r²SCAN+rVV10 gave the saddles' heights over their two ends within 0.008 eV of this program's on average (1.0% of their mean size), and 0.04 eV at worst."], "search": "The learned potential PET-MAD relaxed 120 starts, and then 64 changes to the lowest. Some were set aside, as one of the slab's atoms left its site (8 starts); it bonded to a spectator (5 starts); a spectator rose out of contact with the slab (1 start). Another learned potential relaxed the lowest again. DFT relaxed 5 of the proposed structures.", "reaction": "0.5 H2(g) → H*", "its_energy_eV": {"covered": {"rev-vdW-DF2": -0.41, "r²SCAN+rVV10": -0.5, "optB88-vdW": -0.35, "RPBE": -0.24, "range": "0.26 eV, 69% of their mean size (0.15 eV without RPBE)", "signs": "agree"}, "clean": {"rev-vdW-DF2": -0.29, "r²SCAN+rVV10": -0.37, "optB88-vdW": -0.31, "RPBE": -0.22}}, "rise_from_the_clean_face_eV": {"rev-vdW-DF2": -0.12, "r²SCAN+rVV10": -0.13, "optB88-vdW": -0.04, "RPBE": -0.01, "range": "0.12 eV, of values near zero (0.09 eV without RPBE)", "signs": "too near zero to tell"}, "in_rev-vdW-DF2": {"bonded": "H to 2 Rh", "bonded_on_the_clean_face": "H to 1 Si", "bonds_to_the_slab_Å": {"H1–Rh(s)": [1.73, 1.86]}, "bader_charge_e": -0.1, "work_function_eV": {"the_layer_alone": 6.8, "with_it": 6.79}, "wavenumbers_cm-1": "470 798 1389", "to_the_nearest_spectators_Å": ["H1–F(l) 2.89", "H1–F(l) 3.17", "H1–F(l) 3.24"], "structure_Å": "H1 0.00 0.00 -0.83; Rh(s) 1.02 -0.59 -2.10; Rh(s) -1.48 0.66 -1.76; F(l) 2.35 -0.24 0.84; F(l) 0.70 -2.74 0.59; F(l) -3.08 -0.31 0.12"}, "notes_on_the_results": {"doubts": ["H*, with the layer, moves an atom of the slab by about 1.73 Å, so it doesn't simply lie on the face as that was cut."]}, "run_times": ["a search for a fragment's layers with the learned potential PET-MAD (128 atoms): 7,575 s on 16 vCPUs (AMD EPYC).", "anneals by molecular dynamics, and relaxations with a learned potential, and not DFT (112 atoms): 118 s on one shared H100.", "relaxations with a learned potential, and not DFT, 2 runs (112 to 113 atoms): 3 to 6 s each on one shared H100.", "rev-vdW-DF2 relaxation of a slab in our DFT code, 10 runs (112 to 113 atoms): 79 to 319 s each on 16 vCPUs (AMD EPYC, Intel Xeon).", "rev-vdW-DF2 single point on a slab in our DFT code, with a search for lower electronic states, 5 runs (112 to 113 atoms): 31 to 396 s each on 16 vCPUs (AMD EPYC, Intel Xeon).", "a search for a fragment's poses with the learned potential PET-MAD (97 atoms): 116 s on 16 vCPUs (AMD EPYC).", "a search for a fragment's poses among spectators with the learned potential PET-MAD (113 atoms): 1,056 s on 16 vCPUs (Intel Xeon).", "r²SCAN+rVV10 single point on a slab in our DFT code, with a search for lower electronic states, 3 runs (112 to 113 atoms): 166 to 248 s each on 16 vCPUs (AMD EPYC).", "optB88-vdW single point on a slab in our DFT code, with a search for lower electronic states, 3 runs (112 to 113 atoms): 33 to 51 s each on 16 vCPUs (AMD EPYC).", "RPBE single point on a slab in our DFT code, with a search for lower electronic states, 3 runs (112 to 113 atoms): 24 to 35 s each on 16 vCPUs (AMD EPYC).", "rev-vdW-DF2 force constants of an adsorbate by finite differences in our DFT code (113 atoms): 174 s on 16 vCPUs (Intel Xeon)."]}